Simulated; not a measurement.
{"formula": "Sr2TeF2", "space_group": "I4/mmm", "property": "refractive index and optical absorption", "method": {"name": "r²SCAN by independent particles, moved to HSE06's gap, without excitons, local fields, phonons or spin–orbit coupling", "program": "dft", "known_error": "In our tests on 54 crystals with direct gaps over 1.2 eV, it missed the refractive index measured below the gap by 3% on average, while Abbe numbers were about a quarter too high, and absorption near the edge was often only half the measured."}, "notes": ["If p, d or f levels of Te form a band edge, spin–orbit coupling mixes them, which can shrink the spread between polarisations.", "The onsets share the error of HSE06's gap. In our tests on 150 semiconductors to which it gave 1 to 4 eV, HSE06 missed the measured gap by 0.3 eV on average, and was up to about 1 eV too narrow in ionic ones.", "Coordinates of k are in the reciprocal axes of the conventional cell.", "The remaining notes are on the crystal's structure and ground state.", "The gap in r²SCAN is typically 20 to 30% too narrow, by our tests."], "caution": "Some of these results are doubtful; see the notes after them.", "structure": {"cell": {"a": 4.161, "c": 13.18}, "sites": [["Sr", "4e", 0, 0, 0.3534], ["Te", "2a", 0, 0, 0], ["F", "4d", 0, 0.5, 0.25]], "relaxed_in": "r²SCAN", "starting_structure": "a calculated one, made by putting other elements into a structure from the Materials Project or the Crystallography Open Database and relaxing it with the learned potential PET-OMat"}, "values": {"refractive_index_at_long_wavelengths": 2.06, "electronic_permittivity": 4.26, "refractive_index_at_589_nm": 2.16, "refractive_index_at_589_nm_by_polarisation": {"across c": 2.22, "along c": 2.04}, "birefringence_at_long_wavelengths": 0.13, "birefringence_at_589_nm": 0.176, "abbe_number": 15, "onset_of_direct_absorption_at_1_per_μm_eV": 3.49, "onset_above_band_gap_eV": 0.37, "onset_of_direct_absorption_at_10_per_μm_eV": 3.98, "direct_absorption_at_589_nm_per_μm": 0, "efficiency_of_an_ideal_solar_cell_0.5_μm_thick_by_direct_absorption_percent": 1.1}, "ground_state": {"method": "r²SCAN", "program": "dft", "energy_above_hull_meV_per_atom": 16, "magnetic_order": "none"}, "notes_on_the_results": {"notes": ["Every transition is moved up by 0.40 eV, which makes the least direct gap 3.47 eV, as in HSE06. The band gap in HSE06 is 3.12 eV, and without phonons nothing is absorbed between the two.", "The transition across r²SCAN's least direct gap, at the zone-boundary point k = (0, 0, 1), is allowed: its Kane energy 2|p|²/m is 3.40 eV, as a mean over polarisations (5.1 across c and 0.00 along c). That is summed over the 2 transitions within about 0.03 eV of the lowest.", "Some polarisation reaches 1 per μm at 3.48 eV, and at 4.55 eV all of them do, a spread of 1.07 eV. By axis, it is first reached at 3.48 eV across c and 4.55 eV along c.", "Up to 10 eV, the mean ε₂, smoothed, has peaks of 8.4 at 5.7 eV and 9.0 at 6.5 eV.", "Sunlight (AM1.5G) offers 1.3 mA/cm² above the band gap of 3.12 eV, of which a film 500 nm thick on a mirror, with no reflection at its front, absorbs 0.4 by direct transitions. With only the radiative loss of a perfect absorber with that gap, a film's efficiency would be 1.1%. With so indirect a gap a real film also absorbs with a phonon's help, as silicon does, and could be far more efficient.", "Spin–orbit coupling, which is left out, narrows the least direct gap by 0.27 eV, and may move the onsets by as much."]}, "run_times": {"this_property": ["HSE06 single point with band energies (5 atoms, 72 k-points, bands at 1 k-point): 8 s on 16 vCPUs (AMD EPYC).", "r²SCAN single point with independent-particle optics, 2 runs (5 atoms, 147 k-points): 5 s (1 k-point for the optics, 21 empty bands) and 24 s (32 empty bands) on 4 vCPUs (AMD EPYC).", "Together these used 4.1 vCPU-minutes."]}}